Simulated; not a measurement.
{"title": "Cl* + H* → HCl(g), at neighbouring atoms of two dimers in one row (Ge–Cl and Ge–H) on otherwise H-covered Ge(001)-2×1, with one B atom as the first atom's partner in its dimer", "sort": "recombinative desorption", "process": "epitaxy on Ge from the vapour, or its doping, pretreatment or contamination", "equation": "Cl* + H* → HCl(g)", "surface": "H-covered Ge(001)-2×1, with one B atom as the first atom's partner in its dimer: rows of dimers, eight to a cell. Each dangling bond bears H, except on B and at the reacting site. The site is neighbouring atoms of two dimers in one row (Ge and Ge), of which the first bears Cl and the second H. In the equation, * marks a group on the surface.", "series": [{"series": "recombinative desorption, as the crystal changes (reaction: Cl* + H* → HCl(g); face: (001)-2×1; cover of the other sites: H; site: neighbouring atoms of two dimers in one row; a guest atom: with one B atom as the first atom's partner in its dimer)", "what_changes": "the crystal", "here": "Ge, at neighbouring atoms of two dimers in one row (Ge–Cl and Ge–H)"}, {"series": "recombinative desorption, as a guest atom changes (reaction: Cl* + H* → HCl(g); crystal: Ge; face: (001)-2×1; cover of the other sites: H; at neighbouring atoms of two dimers in one row (Ge–Cl and Ge–H))", "what_changes": "a guest atom", "here": "with one B atom as the first atom's partner in its dimer"}, {"series": "recombinative desorption, as the reaction changes (crystal: Ge; face: (001)-2×1; cover of the other sites: H; site: neighbouring atoms of two dimers in one row; a guest atom: with one B atom as the first atom's partner in its dimer)", "what_changes": "the reaction", "here": "Cl* + H* → HCl(g), at neighbouring atoms of two dimers in one row (Ge–Cl and Ge–H)"}, {"series": "recombinative desorption, as the cover of the other sites changes (reaction: Cl* + H* → HCl(g); crystal: Ge; face: (001)-2×1; a guest atom: with one B atom as the first atom's partner in its dimer; at neighbouring atoms of two dimers in one row (Ge–Cl and Ge–H))", "what_changes": "the cover of the other sites", "here": "H"}], "method": {"slab": "The slab has 7 atomic layers, and was built at the bulk's r²SCAN+rVV10 lattice constants. Its lowest two layers are held, as is the underside's ending of H. The top's reconstruction and cover were chosen, and weren't tested against others. For this record DFT relaxed all but the 64 held atoms of the slab's 159 (BGe₁₁₁H₄₆Cl), in a periodic cell of 16.00 by 16.00 Å at 90° (2.56 nm²) that is 25 Å high.", "dft": "Plane-wave PAW DFT in our DFT code, with a cutoff of 510 eV (around which the plane waves fade out), the single k-point (0.25, 0.25), Gaussian smearing of 0.02 eV and a dipole correction. Each gas is one molecule in a box, at the same cutoff. Structures were converged on r²SCAN+rVV10's own forces, to 0.03 eV/Å unless a doubt says otherwise, by our optimiser, in which a learned potential only chooses the next point. Each energy is then a single point with a search for lower electronic states, magnetic ones included. The values in HSE06-D3(BJ), rev-vdW-DF2 and RPBE are such single points on r²SCAN+rVV10's structures, and not those methods' own minima or saddles. RPBE has no dispersion term, so can put a state that dispersion binds, as it does a large adsorbed molecule, far too high.", "search": "Paths were searched with the potential PET-MAD (PET-MAD-S 1.6, learned from r²SCAN without spin), with D3(BJ) added. From 1 choice of reacting atoms it relaxed 95 poses with the bonds half made, tried to climb from 1 of them to saddles, and drove the bonds from 10 other starts, and found 11 paths, repeats included. One of the lowest paths was then tried in DFT. A lower path, or another reaction altogether, may exist.", "clusters": "A value “on a cluster” is the slab's in HSE06-D3(BJ), plus the named method's less HSE06-D3(BJ)'s on H18BClGe14, which is cut from each structure around the reacting atoms, with H on its 16 cut bonds. A gas is its own cluster. Those runs are our DFT code's, all-electron and scalar-relativistic, with the functionals in x2c-TZVPPall with added diffuse functions, and with no counterpoise correction. Whatever the cluster leaves out, such as most of a molecule's binding by dispersion, stays the hybrid's. As a test of the cut, the change from r²SCAN+rVV10 to HSE06-D3(BJ) in the reaction energy differs by 0.02 eV between cluster and slab, or 1% of that value.", "zero_point_terms": "They are harmonic, from the vibrations of 10 atoms at and around the reacting bonds, with all the others held. Each is for r²SCAN+rVV10's own states, and needn't suit a method whose value is between others."}, "known_errors": ["This sort of step missed our check against measurements. Against 6 measured barriers to the desorption of H₂ from Si, Ge and diamond, and of HCl and HBr from Ge, with zero-point terms added and the lowest of our mechanisms for each, r²SCAN+rVV10 was off by 0.33 eV on average (15% of their mean size), and too high in 4. On the same structures the error was 0.34 eV (15%) in HSE06-D3(BJ), 0.43 eV (19%) in rev-vdW-DF2, 0.49 eV (21%) in RPBE. Of 8 differences over 0.3 eV between those cases, r²SCAN+rVV10 had the right sign in 8, and was off by 0.63 eV (39%) on average. Most of the references rest on desorption peaks with an assumed prefactor, and are uncertain by about 15%. The largest misses, on diamond, are each for one mechanism. ", "In 94 random steps of this kind, a second search with two to four times the tries found a path more than 0.1 eV lower, or one with no barrier, in 6, where barriers averaged 1.0 eV. Six slower ones hadn't ended, and neither search can find a mechanism that wasn't among its routes.", "On our structures, mostly of non-metals, VASP's single points repeated 133 of r²SCAN+rVV10's barriers to 0.008 eV on average (1% of their mean size), and 159 reaction energies to 0.012 eV (1%). A finer k-mesh moved such values by under 0.01 eV on average (under 1%), and by 0.17 eV at most.", "Energies are electronic ones, extrapolated to no smearing, with no zero-point, thermal or entropy terms and no spin–orbit coupling. They hold for this slab and coverage, and the slab's size wasn't varied for this case."], "reacting_bonds": {"site_and_mechanism": "the two groups join and leave", "bonds_to_form": ["Cl159–H158"], "bonds_to_break": ["Ge15–H158"], "bonds_free_to_break_or_stay": ["Ge11–Cl159"]}, "outcome": "No saddle was found. The atoms were dragged into the product's bonding, and fell out of it when they were let go. So as far as it was followed, the step needs only the rise to the products apart. The rest of the way to the gas wasn't calculated.", "values": [{"quantity": "rise with no saddle", "definition": "The energy of the products apart less that of the surface before the step. r²SCAN+rVV10 found no saddle on the way. The other methods didn't test for one.", "eV": {"r²SCAN+rVV10": 2.22, "HSE06-D3(BJ)": 2.27, "rev-vdW-DF2": 1.77, "RPBE": 1.51, "ωB97M-V on a cluster": 2.44}, "agreement": "The slab's 3 methods with dispersion span 0.50 eV, or 23% of r²SCAN+rVV10's value.", "zero_point_term_to_add_eV": {"r²SCAN+rVV10": -0.06}}, {"quantity": "reaction energy", "definition": "The energy of the products apart less that of the surface before the step. It's negative where the step releases energy. The surface after is the lowest of 3 relaxed forms.", "eV": {"r²SCAN+rVV10": 2.22, "HSE06-D3(BJ)": 2.27, "rev-vdW-DF2": 1.77, "RPBE": 1.51, "ωB97M-V on a cluster": 2.44}, "agreement": "The slab's 3 methods with dispersion agree on the sign, and span 0.50 eV, or 23% of r²SCAN+rVV10's value. RPBE, without dispersion, has the same sign as r²SCAN+rVV10.", "zero_point_term_to_add_eV": {"r²SCAN+rVV10": -0.06}}], "states": {"about": "All of these are r²SCAN+rVV10's, unless a key names another method. An atom's number is its place in the cell, and a bonded neighbour is any atom within about 1.3 times the sum of the covalent radii, which at a saddle can be a mere contact. Energies count from the surface before the step, with any arriving gas far away. Stiff vibrations are the harmonic ones above 1300 cm⁻¹, of the atoms around the reacting bonds alone. Bader's charges are left out where their basins were doubtful, and on a slab with covalent bonds between like atoms, where their signs can mislead. Löwdin's are on another scale, and are too positive by the electrons that their orbitals miss, as their mean shows. A slab's gap and edges are those of the whole thin slab at its k-points, surface states and underside included, so they aren't the material's own. Those points omit Γ, so they can overstate even the slab's gap, and serve only to compare states. Where a molecule has no bound empty level, its LUMO is a state of its box. The dipole is the whole cell's, and is positive where its positive end is on top.", "in_order": [{"state": "the surface before the step", "is": "a minimum", "energy_eV": 0.0, "lengths_Å": {"Cl159–H158": 4.06, "Ge15–H158": 1.54, "Ge11–Cl159": 2.19}, "stiff_vibrations_per_cm": [2052, 2066], "bonded_neighbours_Å": {"Ge11": "B12 2.14, Cl159 2.19, Ge27 2.46, Ge23 2.46", "Ge15": "H158 1.54, Ge27 2.44, Ge31 2.45, Ge16 2.49", "H158": "Ge15 1.54", "Cl159": "Ge11 2.19"}, "loewdin_charges_e": {"Ge11": 0.42, "Ge15": 0.11, "H158": -0.01, "Cl159": -0.27, "mean of all atoms": 0.03}, "gap_eV": {"r²SCAN+rVV10": 1.24, "HSE06-D3(BJ)": 1.64}, "band_edges_from_the_vacuum_eV": {"r²SCAN+rVV10": {"highest_filled": -5.27, "lowest_empty": -4.03}, "HSE06-D3(BJ)": {"highest_filled": -5.45, "lowest_empty": -3.8}}, "dipole_e_Å": -0.04}, {"state": "the path's start", "is": "a minimum", "energy_eV": 0.0, "lengths_Å": {"Cl159–H158": 4.05, "Ge15–H158": 1.54, "Ge11–Cl159": 2.19}}, {"state": "the path's end", "is": "no minimum, but the point to which the atoms were dragged", "energy_eV": 2.04, "lengths_Å": {"Cl159–H158": 1.28, "Ge15–H158": 3.27, "Ge11–Cl159": 4.08}}, {"state": "the surface after the step", "is": "a minimum", "stiff_vibrations_per_cm": [2025], "bonded_neighbours_Å": {"Ge11": "B12 2.11, Ge27 2.42, Ge23 2.45, Ge43 3.00", "Ge15": "Ge27 2.48, Ge31 2.51, Ge16 2.57"}, "loewdin_charges_e": {"Ge11": 0.26, "Ge15": -0.08, "mean of all atoms": 0.03}, "gap_eV": {"r²SCAN+rVV10": 0.66, "HSE06-D3(BJ)": 0.96}, "band_edges_from_the_vacuum_eV": {"r²SCAN+rVV10": {"highest_filled": -5.11, "lowest_empty": -4.45}, "HSE06-D3(BJ)": {"highest_filled": -5.23, "lowest_empty": -4.27}}, "dipole_e_Å": 0.08}, {"state": "the leaving gas", "is": "a molecule of HCl", "lengths_Å": {"Cl159–H158": 1.28}, "stiff_vibrations_per_cm": [2972], "bonded_neighbours_Å": {"H158": "Cl159 1.28", "Cl159": "H158 1.28"}, "loewdin_charges_e": {"H158": 0.28, "Cl159": -0.19, "mean of all atoms": 0.05}, "homo_lumo_gap_eV": {"r²SCAN+rVV10": 7.77, "HSE06-D3(BJ)": 8.29}}]}, "structures": {"about": "Positions in Å of the reacting groups and the atoms that hold them, with the vacuum along +z. The slab is periodic in its plane, so two bonded atoms may be printed a cell apart. The minima and saddles are r²SCAN+rVV10's.", "the path's start": "Ge11 9.04 8.00 15.14; B12 11.13 8.00 14.68; Ge15 8.74 11.98 15.33; Ge16 11.23 11.91 15.32; Ge23 8.10 6.00 14.06; Ge27 8.10 10.00 14.06; Ge31 8.12 14.00 14.08; Ge43 9.98 9.99 12.48; H158 8.21 11.97 16.77; Cl159 8.79 8.00 17.32", "the surface after the step": "Ge11 9.05 8.16 14.83; B12 11.14 8.10 14.62; Ge15 8.60 12.07 15.75; Ge16 11.15 11.96 15.37; Ge23 8.11 6.05 13.99; Ge27 8.06 10.26 14.15; Ge31 8.14 13.94 14.14; Ge43 10.02 9.87 12.57"}, "run_times": ["relaxations with the learned potential PET-MAD and D3(BJ) (159 atoms): 36 s on 8 vCPUs (AMD EPYC).", "search for the step's paths with the learned potential PET-MAD and D3(BJ) (159 atoms): 533 s on 16 vCPUs (Intel Xeon).", "r²SCAN+rVV10 relaxation in our DFT code, with the learned potential PET-MAD choosing the steps, 6 runs (157 to 159 atoms): 147 to 794 s each on 16 vCPUs (AMD EPYC).", "r²SCAN+rVV10 single point in our DFT code, with a search for lower electronic states, 8 runs (157 to 159 atoms): 320 to 1,073 s each on 16 vCPUs (AMD EPYC).", "r²SCAN+rVV10 search for saddles and their ends in our DFT code, with the learned potential PET-MAD choosing the steps (159 atoms): 9,420 s on 16 vCPUs (AMD EPYC).", "r²SCAN+rVV10 relaxation of a molecule in our DFT code, with the learned potential PET-MAD choosing the steps (2 atoms): 18 s on 8 vCPUs (AMD EPYC).", "r²SCAN+rVV10 single point of a molecule in our DFT code, with a search for lower electronic states (2 atoms): 17 s on 8 vCPUs (AMD EPYC).", "rev-vdW-DF2 single point of a molecule in our DFT code, with a search for lower electronic states (2 atoms): 10 s on 8 vCPUs (AMD EPYC).", "RPBE single point of a molecule in our DFT code, with a search for lower electronic states (2 atoms): 5 s on 8 vCPUs (AMD EPYC).", "HSE06-D3(BJ) single point of a molecule in our DFT code, with a search for lower electronic states (2 atoms): 9 s on 8 vCPUs (AMD EPYC).", "rev-vdW-DF2 single point in our DFT code, with a search for lower electronic states, 2 runs (157 to 159 atoms): 192 to 263 s each on 16 vCPUs (AMD EPYC).", "RPBE single point in our DFT code, with a search for lower electronic states, 2 runs (157 to 159 atoms): 186 to 217 s each on 16 vCPUs (AMD EPYC).", "HSE06-D3(BJ) single point in our DFT code, with a search for lower electronic states, 2 runs (157 to 159 atoms): 36 s each on one H200.", "r²SCAN+rVV10 force constants by finite differences in our DFT code, 2 runs (157 to 159 atoms): 1,233 to 1,698 s each on 16 vCPUs (AMD EPYC).", "r²SCAN+rVV10 force constants by finite differences in our DFT code (2 atoms): 20 s on 8 vCPUs (AMD EPYC).", "single points of a molecule or a capped cluster in HSE06-D3(BJ), ωB97M-V, r²SCAN+rVV10, in a triple-zeta basis, in our DFT code, 2 runs (32 to 34 atoms): 57 to 61 s each on 16 vCPUs (AMD EPYC, Intel Xeon).", "single points of a molecule or a capped cluster in HSE06-D3(BJ), ωB97M-V, r²SCAN+rVV10, in a triple-zeta basis, in our DFT code (2 atoms): 4 s on 8 vCPUs (AMD EPYC)."]}